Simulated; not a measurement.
{"reaction": "[Sn(C₂O₄)(OH)₄]²⁻ + 2 H⁺ + 2 e⁻ ⇌ [Sn(C₂O₄)(OH)₂]²⁻ + 2 H₂O", "what": "Reduction of Sn(IV) with 1 × oxalate, at a net charge of −2, to Sn(II), with a proton for each electron", "ligand": {"name": "oxalate", "as_a_neutral_molecule": "C₂H₂O₄", "SMILES_without_its_movable_protons,_and_with_its_donors_numbered": "[O-:1]C(=[O:2])C([O-:3])=[O:4]"}, "about": "An equilibrium in water at 25 °C and infinite dilution, of the sort that decides what wet etches, cleans and polishes dissolve and keep in solution. A complex here has one central atom, and is given in its lowest form found, with whatever number of bound waters that has. Ions and ligands are crossed to fill series, so many of these species would really precipitate, polymerise or react further, or form too slowly to be seen, and none of that is considered.", "series": ["Reduction of M(IV) with 1 × oxalate, at a net charge of −2, to M(II), with a proton for each electron", "Reduction of Sn(IV) with 1 × L, at a net charge of −2, to Sn(II), with a proton for each electron", "Reduction of Sn(IV) with n × oxalate, at a net charge of −2, to Sn(II), with a proton for each electron", "Reduction of Sn(IV) with 1 × oxalate, at a net charge of q, to Sn(II), with a proton for each electron"], "method": {"solvent": "There are two models of the water, both inside a continuum. The fuller one gives each solute 12 explicit outer waters, beyond any that are bound to its centre. The other has no outer waters. The continuum has no hydrogen bonds, and hydrates small or highly charged ions too weakly, so without outer waters a reaction that neutralises charge is often too favourable by many powers of ten.", "structures": "The learned potential OrbMol-v2, with a cheap continuum and corrections from DFT, searched the number of bound waters, the donors, the protons' places, the shape and the conformation. The lowest forms were then relaxed in B3LYP-D4 by PySCF, in C-PCM water with SMD's radii, with def2-SVP on H to F, def2-TZVP on heavier atoms (less the main groups' f functions), and diffuse functions on N, chalcogens and halogens. They were ranked by their free energy in ωB97M-V, the main method, less 8 kJ/mol for each bound water, which is our estimate of its gain from outer waters. The lowest was given outer waters, as were any close second and any likely form with one or two more bound waters, which may last only among outer ones. The lowest of those was then taken, by that method and the potential's vibrations, or by DFT's own where those were in doubt. It's used in every method. The model with no outer waters uses the form from which that cluster was begun, which needn't be its own lowest. Except under its clusters, a species is described below as it is with no outer waters.", "outer_waters": "The learned potential searched about 250 arrangements of the outer waters on that form, and B3LYP-D4 relaxed the whole of the likeliest cluster in which the solute keeps its protons and ligands. Its vibrations are from one-sided differences of DFT's forces, less the potential's estimate of their anharmonic error. A solute X has the chemical potential of X(H₂O)₁₂, less that of (H₂O)₁₂ at a twelfth of the liquid's concentration. One minimum so stands for the liquid's many arrangements. Bound waters may come off as it relaxes, which leaves more than 12 outer ones, and those further ones are subtracted at water's own chemical potential. The solute's conformation isn't searched again among the waters, so it may keep an inner hydrogen bond that they would really open. A free ligand, or an ion with only water's ligands, usually has the mean of two or three independent searches. Any CCSD(T) value with outer waters is ωB97M-V's, plus what CCSD(T) changes in the reaction without them, in which each proton is for this counted as H₃O⁺ less H₂O. There is none if a species has another form among the waters.", "free_energies": "All methods share the terms for nuclear motion: a rigid rotor with B3LYP-D4's unscaled harmonic vibrations, from differences of its forces, with Grimme's free-rotor entropy for modes under about 100 cm⁻¹. Small imaginary wavenumbers, which waters' nearly free turns often give, count as real. The terms include the spin's multiplicity and the symmetry number, which for a complex and its clusters is that of its donors on the nearest ideal polyhedron, halved if it's chiral and its ligand isn't. A linear complex has the whole molecule's, if that is larger. Other forms, conformers and orbital degeneracy aren't counted. Solutes are at 1 mol/L, and water is the pure liquid.", "energies": "Final energies are single points by PySCF, in the def2-TZVPD basis with density fitting, in SMD's continuum of water at 25 °C, with SMD18's radii for Br and I and at least 2 Å for each metal. Elements past Kr have def2's scalar-relativistic core potentials, and there is no other relativity, no spin–orbit coupling and no counterpoise correction. The second continuum is C-PCM, with 1.2 times the van der Waals radii (1.32 Å for H, and at least 2.4 Å for metals) and no surface tensions. The values in a vacuum are on the same structures. There most ions with two or more negative charges don't bind their last electrons, which only the basis holds in. CCSD(T) is a composite estimate of its basis limit in a vacuum, with ωB97M-V's solvation energy added: Hartree–Fock in quadruple zeta, MP2's correlation extrapolated from triple and quadruple zeta (both by PySCF), and Psi4's DLPNO-CCSD(T) less its local MP2 in triple zeta, with its normal cut-offs, but for a tight one on pairs and looser ones on triples. The bases are jun-cc-pV(n+d)Z for H, B to F and Al to Cl, cc-pwCVnZ for the d block, and aug-cc-pwCVnZ less its highest diffuse shell for the heavier p block, with core potentials from Cu on. The d block's outer cores and the heavier p block's d shells are correlated, and other cores are frozen. On 14 small reactions of ours, the local approximation was 0.014 eV (0.6% of their mean size) from canonical CCSD(T) on average, and at most 0.04 eV (3%), and bound every complex a little too weakly.", "water": "With outer waters, a water molecule's chemical potential is the step from (H₂O)₁₂ to (H₂O)₁₃, by the means of about 16 searches of each. Without them, it's that of one molecule in the continuum, at 55.34 mol/L.", "electrons": "The electron is at the standard hydrogen electrode, with H₂ gas at 1 bar calculated in the same method.", "properties": "Charges, spins and Wiberg's bond orders are of ωB97M-V's orbitals in SMD, in intrinsic atomic orbitals that are built on the free atoms' Hartree–Fock orbitals. The frontier levels are that calculation's too, where the lowest empty one is often a diffuse state, and the dipole is about the centre of mass.", "tests": "Of 464 species that were searched again with twice the starts, 13 came out over 14 kJ/mol lower with outer waters, which is 2.5 powers of ten in a constant, and 13 as much higher. The largest fall was 25 kJ/mol. Of 925 searches of outer waters on ions that had several, 1 ended over 25 kJ/mol above their middle one, or the lower of two. Such a stray is left out, but wouldn't be noticed in a complex with a ligand, which nearly always has only one. In 189 reactions with no outer waters, ωB97M-V/def2-QZVPPD was 2.9 kJ/mol from the main method on average (4.2% of their free energies' mean size). In 189 reactions with no outer waters, ωB97M-V by Psi4 was 0.9 kJ/mol from the main method on average (1.3% of their free energies' mean size).", "runs": "The runs below include those on rival forms, whose warnings needn't apply to the forms that are used."}, "results": [{"model": "with 12 outer waters", "equation": "[Sn(C₂O₄)(OH)₄]²⁻ + 2 H⁺ + 2 e⁻ ⇌ [Sn(C₂O₄)(OH)₂]²⁻ + 2 H₂O", "known_error": "Against 76 potentials that were measured, or follow from measured constants, ωB97M-V's values with 12 outer waters were 0.20 V off on average (34% of their mean size), with a mean error of +0.12. The other methods' average misses were: PBE0-D3(BJ) 0.19, r²SCAN-D4 0.31, CCSD(T) 0.08 (on 12). Between like-charged cases that differ only in the ion or the ligand, the 104 changes were off by 35% of their measured mean size, and 96% of the 83 of 0.2 V or more had the right sign. Within one oxidation state, the 46 changes were off by 14% of their measured mean size, and 100% of the 35 of 0.2 V or more had the right sign. The check of ωB97M-V, whose marks were 0.3 V, 50% and 85%, was passed. For the 2 with this case's charges, the mean error was −0.12. For the 4 with this ion, the mean error was −0.08. Too few have this ligand to give an error for those.", "scatter": "Independent searches of one solute's outer waters scatter by about 6 kJ/mol, which here is a standard deviation of about 0.04 in the value.", "standard potential against the hydrogen electrode, in V": {"ωB97M-V": -0.06, "PBE0-D3(BJ)": 0.06, "r²SCAN-D4": -0.09, "CCSD(T)": -0.12}, "agreement": "The 4 methods differ in sign, and span 0.18. They share the structures and the model of the water, whose errors aren't in that spread."}, {"model": "with no outer waters", "equation": "[Sn(C₂O₄)(OH)₄]²⁻ + 2 H⁺ + 2 e⁻ ⇌ [Sn(C₂O₄)(OH)₂]²⁻ + 2 H₂O", "known_error": "Against 76 potentials that were measured, or follow from measured constants, ωB97M-V's values with no outer waters were 0.47 V off on average (83% of their mean size), with a mean error of +0.43. The other methods' average misses were: PBE0-D3(BJ) 0.36, r²SCAN-D4 0.27, LC-ωPBE-D3(BJ) 0.44, CCSD(T) 0.29 (on 12). Between like-charged cases that differ only in the ion or the ligand, the 104 changes were off by 29% of their measured mean size, and 99% of the 83 of 0.2 V or more had the right sign. Within one oxidation state, the 46 changes were off by 18% of their measured mean size, and 100% of the 35 of 0.2 V or more had the right sign. The check of ωB97M-V, whose marks were 0.3 V, 50% and 85%, was missed. For the 2 with this case's charges, the mean error was −0.19. For the 4 with this ion, the mean error was +0.70. Too few have this ligand to give an error for those.", "standard potential against the hydrogen electrode, in V": {"ωB97M-V": 0.03, "PBE0-D3(BJ)": 0.1, "r²SCAN-D4": -0.05, "LC-ωPBE-D3(BJ)": -0.06, "CCSD(T)": -0.02}, "agreement": "The 5 methods differ in sign, and span 0.16. They share the structures and the model of the water, whose errors aren't in that spread.", "in_another_continuum": {"ωB97M-V in C-PCM": -0.03}}], "change_per_unit_of_pH_V": -0.059, "free_energy's_parts_kJ_per_mol, with H₂ as the reductant": {"ωB97M-V energy in a vacuum": 93.4, "ωB97M-V SMD solvation": -86.4, "B3LYP-D4 nuclear motion, with spin and symmetry": -13.5, "total with no outer waters": -6.5, "ωB97M-V change to the model with outer waters": 19.0, "total with 12 outer waters": 12.5}, "species": [{"species": "[Sn(C₂O₄)(OH)₄]²⁻", "spin": "singlet", "coordination_number": 6, "shape": "octahedral", "opposite_each_other": ["OH and OH", "OH and carboxyl O of C₂O₄", "OH and carboxyl O of C₂O₄"], "bonds_to_the_centre": [{"donor": "carboxyl O of C₂O₄", "B3LYP-D4_lengths_Å": [2.192, 2.192], "ωB97M-V_bond_orders": [0.33, 0.33]}, {"donor": "OH", "B3LYP-D4_lengths_Å": [2.047, 2.047, 2.052, 2.053], "ωB97M-V_bond_orders": [0.56, 0.56, 0.56, 0.56]}], "ωB97M-V_charges_e": {"Sn": 1.94, "C₂O₄": -1.51, "OH, on average": -0.61}, "most_positive_proton": {"on": "O", "ωB97M-V_charge_e": 0.384, "B3LYP-D4_bond_length_Å": 0.97}, "ωB97M-V_levels_eV": {"highest filled": -9.891, "lowest empty": 0.574}, "ωB97M-V_dipole_D": 10.36, "ωB97M-V_SMD_solvation_energy_kJ_per_mol": -807.8, "CCSD_T1_diagnostic": 0.0167, "B3LYP-D4_zero_point_energy_kJ_per_mol": 202.3, "symmetry_number": 2, "searched": {"relaxations by the learned potential": 220, "constitutions ranked by DFT": 9, "forms that DFT began to relax": 8}, "B3LYP-D4_harmonic_wavenumbers_cm⁻¹": "56 63 102 135 141 155 167 184 190 193 200 225 227 229 237 239 353 462 491 506 522 526 532 585 781 801 809 835 840 853 901 1315 1416 1682 1689 3792 3792 3794 3796", "B3LYP-D4_atoms_Å": "Sn 0.000 0.000 0.000; O 0.345 -2.134 0.360; C -0.392 -2.966 -0.284; O -0.331 -4.192 -0.189; C -1.439 -2.319 -1.258; O -1.442 -1.036 -1.286; O -2.177 -3.047 -1.923; O -0.536 1.814 -0.783; O 1.422 -0.230 -1.462; O -1.519 -0.046 1.380; O 1.339 0.506 1.464; H -1.258 2.197 -0.261; H 1.549 0.612 -1.925; H -1.210 0.337 2.216; H 2.226 0.589 1.082", "its_clusters_with_outer_waters": [{"hydrogen_bonds_given_to_the_outer_waters": 4, "hydrogen_bonds_taken_from_them": 9, "ωB97M-V_charge_on_them_e": -0.49, "B3LYP-D4_bonds_to_the_centre_Å": {"carboxyl O of C₂O₄": [2.178, 2.179], "OH": [2.038, 2.042, 2.063, 2.067]}, "ωB97M-V_chemical_potential_less_that_with_no_outer_waters_kJ_per_mol": -20.0}], "the_first_cluster's_B3LYP-D4_atoms_Å": "Sn 0.000 0.000 0.000; O -0.106 -2.017 0.815; C -0.733 -2.900 0.119; O -0.923 -4.063 0.463; C -1.296 -2.388 -1.247; O -1.109 -1.143 -1.488; O -1.876 -3.178 -1.994; O -0.045 1.672 -1.165; O 1.760 -0.616 -0.885; O -1.850 0.382 0.840; O 0.933 0.689 1.681; H -0.945 2.049 -1.206; H 2.008 0.006 -1.599; H -1.737 0.683 1.765; H 1.838 0.343 1.765; O 0.999 -4.147 -3.866; H 0.400 -4.784 -3.398; H 1.586 -4.699 -4.403; O -0.967 1.099 3.515; H -0.148 0.980 2.965; H -1.012 2.050 3.695; O -0.733 -5.704 -2.439; H -0.229 -6.050 -1.663; H -1.216 -4.916 -2.110; O 1.925 1.434 -2.951; H 2.582 2.123 -2.770; H 1.145 1.666 -2.381; O 3.500 -0.834 1.149; H 4.433 -0.852 0.891; H 2.979 -0.761 0.304; O -3.621 -1.624 0.995; H -4.464 -1.205 1.221; H -2.967 -0.874 0.928; O 2.572 -4.806 0.306; H 2.390 -4.229 1.083; H 2.544 -4.182 -0.464; O -2.679 -3.538 2.773; H -3.054 -2.836 2.190; H -1.987 -3.935 2.216; O 2.070 -2.918 2.317; H 2.690 -2.229 1.984; H 1.214 -2.641 1.929; O -2.900 2.289 -0.765; H -2.615 1.613 -0.095; H -3.025 3.105 -0.260; O 2.495 -3.066 -1.782; H 1.929 -3.382 -2.523; H 2.137 -2.188 -1.494; O 0.738 -6.704 -0.316; H 1.262 -7.474 -0.586; H 1.408 -6.018 -0.052"}, {"species": "[Sn(C₂O₄)(OH)₂]²⁻", "spin": "singlet", "coordination_number": 4, "shape": "distorted seesaw", "bonds_to_the_centre": [{"donor": "carboxyl O of C₂O₄", "B3LYP-D4_lengths_Å": [2.284, 2.68], "ωB97M-V_bond_orders": [0.34, 0.16]}, {"donor": "OH", "B3LYP-D4_lengths_Å": [2.109, 2.153], "ωB97M-V_bond_orders": [0.59, 0.54]}], "ωB97M-V_charges_e": {"Sn": 1.01, "C₂O₄": -1.69, "OH, on average": -0.66}, "most_positive_proton": {"on": "O", "ωB97M-V_charge_e": 0.366, "B3LYP-D4_bond_length_Å": 0.97}, "ωB97M-V_levels_eV": {"highest filled": -8.277, "lowest empty": 1.025}, "ωB97M-V_dipole_D": 14.96, "ωB97M-V_SMD_solvation_energy_kJ_per_mol": -832.6, "CCSD_T1_diagnostic": 0.0187, "B3LYP-D4_zero_point_energy_kJ_per_mol": 128.7, "symmetry_number": 0.5, "searched": {"relaxations by the learned potential": 220, "constitutions ranked by DFT": 16, "forms that DFT began to relax": 9}, "B3LYP-D4_harmonic_wavenumbers_cm⁻¹": "36 52 91 104 118 132 167 185 188 204 337 380 436 466 493 571 692 737 762 860 887 1332 1444 1623 1634 3787 3791", "B3LYP-D4_atoms_Å": "Sn 0.000 0.000 0.000; O -1.952 0.530 -1.758; C -2.135 1.761 -1.959; O -2.928 2.272 -2.780; C -1.272 2.748 -1.086; O -0.441 2.225 -0.264; O -1.432 3.970 -1.232; O -1.746 -0.257 1.156; O 0.933 0.650 1.829; H -1.504 -0.259 2.095; H 1.897 0.641 1.731", "its_clusters_with_outer_waters": [{"hydrogen_bonds_given_to_the_outer_waters": 0, "hydrogen_bonds_taken_from_them": 8, "ωB97M-V_charge_on_them_e": -0.64, "B3LYP-D4_bonds_to_the_centre_Å": {"carboxyl O of C₂O₄": [2.244, 2.659], "OH": [2.147, 2.188]}, "ωB97M-V_chemical_potential_less_that_with_no_outer_waters_kJ_per_mol": -19.1}], "the_first_cluster's_B3LYP-D4_atoms_Å": "Sn 0.000 0.000 0.000; O -1.502 0.313 -2.172; C -1.378 1.437 -2.730; O -2.000 1.858 -3.726; C -0.313 2.387 -2.087; O 0.333 1.932 -1.092; O -0.128 3.524 -2.561; O -1.946 0.511 0.749; O 0.816 1.339 1.525; H -1.861 0.710 1.696; H 0.980 0.879 2.363; O -1.257 4.901 -4.673; H -0.750 5.724 -4.629; H -0.900 4.352 -3.936; O -3.957 0.476 -5.042; H -3.568 -0.389 -5.309; H -3.235 0.938 -4.546; O -4.094 -1.059 0.649; H -3.946 -1.733 1.329; H -3.267 -0.492 0.664; O -5.878 -0.123 -3.228; H -5.194 0.105 -3.915; H -6.671 -0.361 -3.732; O -4.765 -2.194 -1.766; H -5.206 -1.473 -2.275; H -4.534 -1.787 -0.896; O -2.801 -2.005 -5.600; H -2.607 -2.150 -4.634; H -3.461 -2.678 -5.827; O -2.291 -2.195 -2.950; H -3.185 -2.260 -2.528; H -2.001 -1.278 -2.732; O 1.429 4.831 -0.524; H 2.028 4.121 -0.193; H 0.950 4.418 -1.275; O -0.327 3.840 1.513; H 0.235 4.287 0.844; H 0.063 2.929 1.578; O -4.886 3.585 1.542; H -4.046 3.396 1.048; H -4.685 3.360 2.462; O -2.616 3.062 0.122; H -1.840 3.465 0.580; H -2.438 2.093 0.246; O 2.917 2.735 0.601; H 2.171 2.192 0.988; H 3.446 3.017 1.362"}], "run_times": ["a search by a learned potential (OrbMol-v2, with a cheap continuum), with single points and forces by B3LYP-D4 in C-PCM water in PySCF, 2 runs (17 to 18 atoms): 216 to 239 s each on 16 vCPUs (AMD EPYC, Intel Xeon).", "relaxation of the likeliest forms by B3LYP-D4 in C-PCM water, in PySCF, 2 runs (17 to 18 atoms): 450 to 452 s each on 8 vCPUs (AMD EPYC, Intel Xeon).", "a search by a learned potential (OrbMol-v2, with a cheap continuum), with single points by B3LYP-D4 in C-PCM water in PySCF (3 atoms): 18 s on 8 vCPUs (AMD EPYC).", "relaxation of the likeliest forms by B3LYP-D4 in C-PCM water, in PySCF (3 atoms): 17 s on 4 vCPUs (AMD EPYC).", "vibrations by B3LYP-D4 in C-PCM water, in PySCF, 3 runs (2 to 11 atoms): 5 to 351 s each on 4 vCPUs (AMD EPYC).", "def2-TZVPD single points in PySCF, in four functionals in SMD water, and in ωB97M-V also in C-PCM and a vacuum, 7 runs (2 to 15 atoms): 5 to 510 s each on 4 vCPUs (AMD EPYC, Intel Xeon).", "vibrations by B3LYP-D4 in C-PCM water, in PySCF (15 atoms): 256 s on 16 vCPUs (Intel Xeon).", "a search of outer waters by a learned potential (OrbMol-v2, with a cheap continuum), 2 runs (47 to 51 atoms): 1,040 to 1,540 s each on 32 vCPUs (AMD EPYC).", "relaxation with outer waters by B3LYP-D4 in C-PCM water, in PySCF, 2 runs (47 to 51 atoms): 816 to 841 s each on 16 vCPUs (AMD EPYC, Intel Xeon).", "vibrations with outer waters by B3LYP-D4 in C-PCM water, in PySCF, 4 runs (47 to 51 atoms): 1,451 to 2,414 s each on 32 vCPUs (AMD EPYC, Intel Xeon).", "def2-TZVPD single points in PySCF, in three functionals in SMD water (51 atoms): 719 s on 32 vCPUs (AMD EPYC).", "a search for forms with more bound waters by a learned potential (OrbMol-v2, with a cheap continuum), with single points by B3LYP-D4 in C-PCM water in PySCF (14 atoms): 26 s on 8 vCPUs (AMD EPYC).", "def2-TZVPD single points in PySCF, in three functionals in SMD water (47 atoms): 991 s on 16 vCPUs (AMD EPYC).", "relaxation by B3LYP-D4 in C-PCM water, in PySCF (2 atoms): 17 s on 4 vCPUs (AMD EPYC)."]}